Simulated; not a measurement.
{"formula": "Nb4VW3", "space_group": "Pmmn", "property": "orbital make-up of the electronic states", "method": {"name": "r²SCAN, with Löwdin's projections of the states", "program": "our DFT code", "known_error": "In our tests on 61 crystals, our DFT code and VASP agreed within 0.05 eV on a centre and 1 point on a share nine times in ten, but another choice of orbitals often changes a share by 10 to 60% of itself, and typically moves a centre by 0.1 eV, or by 0.3 for an early metal's d and 0.7 for a metal's p."}, "notes": ["Our DFT code projects the states on free atoms' orbitals, made orthogonal by Löwdin's method, and our own script averages over energy, so counts and shares are approximate.", "A shell's centre is the mean energy of the middle 80% of its filled states, over all its element's atoms, and its marks are the means around their 10% and 90% points. Its count includes its share of the bonds, so a formally empty shell has one too.", "Energies are from the Fermi level, and states are counted down to −17 eV. A shell may have gaps between its marks, so its centre is a mean and needn't be a level. Weight in a distant band can pull a mark far out, and the centre too.", "Densities of states are of both spins, and are converged to about 5%, except beside narrow peaks and in dips. Those at the Fermi level are averaged over about 0.1 eV, so beside a steep edge they take in its tail.", "The rest of the states lies in shells that aren't named, such as most elements' outer s, or in no orbital, as between the atoms. Most metals' empty p shells aren't projected on, so their neighbours' counts and shares take in part of that weight.", "These states are calculated without spin–orbit coupling, which would split W 5d."], "caution": "The crystal's structure or ground state is in some doubt; see the notes after the results.", "values": {"filled_shells": {"Nb 4d": {"electrons_per_atom": 4.3, "centre_eV": -1.91, "lower_mark_eV": -3.9, "upper_mark_eV": -0.4}, "V 3d": {"electrons_per_atom": 3.8, "centre_eV": -1.42, "lower_mark_eV": -3.5, "upper_mark_eV": -0.3}, "W 5d": {"electrons_per_atom": 4.9, "centre_eV": -2.26, "lower_mark_eV": -4.1, "upper_mark_eV": -0.6}}, "states_at_the_fermi_level_per_eV_per_atom": 0.88, "mean_states_per_eV_per_atom_in_ranges_from_the_fermi_level": {"−1.5 to 0 eV": 1.28, "−0.3 to 0 eV": 1.05, "0 to 0.3 eV": 0.69, "0 to 1.5 eV": 0.54}, "shares_at_the_fermi_level_percent": {"Nb 4d": 42, "W 5d": 23, "V 3d": 19, "the rest": 15}, "states_at_the_fermi_level_per_eV_per_atom_of_its_element": {"Nb 4d": 0.75, "V 3d": 1.32, "W 5d": 0.55}}, "structure": {"origin_choice": 2, "cell": {"a": 4.528, "b": 9.029, "c": 6.476}, "sites": [["Nb", "2a", 0.25, 0.25, 0.1325], ["Nb", "2b", 0.25, 0.75, 0.1336], ["Nb", "4e", 0.25, 0.0007, 0.8691], ["V", "2a", 0.25, 0.25, 0.6146], ["W", "2b", 0.25, 0.75, 0.6185], ["W", "4e", 0.25, 0.5012, 0.3824]], "relaxed_in": "r²SCAN", "starting_structure": "a calculated one from the Alexandria database"}, "ground_state": {"method": "r²SCAN", "program": "our DFT code", "energy_above_hull_meV_per_atom": 44, "magnetic_order": "antiferromagnetic", "kind_of_order_is_decided_in_this_method": false}, "notes_on_the_results": {"notes": ["Within 1.5 eV of the Fermi level the density of states, per eV and atom and averaged over about 0.1 eV, is highest (1.48) at −0.80 eV. It stays above half of that from −2.43 to +0.13 eV, which reaches beyond those 1.5 eV. Within 1.5 eV of the Fermi level it is lowest (0.39) at +0.70 eV.", "The remaining notes are on the crystal's structure and ground state.", "The magnetic order is undecided, since the lowest states are too close to rank with confidence. DFT often gives a metal weak moments that the real one lacks, so this one's may not be real."]}, "run_times": {"this_property": ["Our DFT code, r²SCAN single point with density of states, 2 runs (32 atoms, 600-point k-mesh for the density of states, spin-polarised): 15 min (96 k-points) and 17 min (360 k-points) on 16 vCPUs (Intel Xeon)."]}}